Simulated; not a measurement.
{"formula": "Zn3In2Te6", "space_group": "R3", "property": "electric field gradients and quadrupole couplings", "method": {"name": "r²SCAN+rVV10", "program": "dft", "known_error": "In our tests on 74 crystals, 83 quadrupole couplings of various elements lay typically 10% from the measured ones, and within 25% four times in five, though small ones can be far off."}, "notes": ["The gradients are for atoms at rest. Vzz is the tensor's principal value of largest size. A coupling is the size of eQVzz/h, for the isotope's tabulated quadrupole moment Q (Stone, IAEA, INDC(NDS)-0833, 2021). A site's number counts its element's sites in the structure's order.", "Spin–orbit coupling is left out, which can move the gradients at and beside In and Te. In our tests it moved some heavy elements' by next to nothing, and Bi's in Bi₂Se₃ by over half.", "The remaining notes are on the crystal's structure and ground state.", "The gap in r²SCAN+rVV10 is typically 20 to 30% too narrow, by our tests.", "With spin–orbit coupling a gap in r²SCAN+rVV10 is usually too narrow, so it needn't be nearer the real one than the gap without."], "values": {"sites": {"Zn": {"Vzz_1e21_V_per_m2": -3.47, "asymmetry": 0.47, "isotope": "67Zn", "quadrupole_coupling_size_MHz": 10.2, "highest_NQR_line_MHz": 2.95}, "In1": {"Vzz_1e21_V_per_m2": 3.07, "asymmetry": 0.0, "Vzz_axis": "along c (towards a neighbouring Te)", "isotope": "115In", "quadrupole_coupling_size_MHz": 57.3, "highest_NQR_line_MHz": 9.56}, "In2": {"Vzz_1e21_V_per_m2": 1.25, "asymmetry": 0.0, "Vzz_axis": "along c (towards a neighbouring Te)", "isotope": "115In", "quadrupole_coupling_size_MHz": 23.3, "highest_NQR_line_MHz": 3.89}, "Te1": {"Vzz_1e21_V_per_m2": 16.2, "asymmetry": 0.0}, "Te2": {"Vzz_1e21_V_per_m2": 17.8, "asymmetry": 0.0}, "Te3": {"Vzz_1e21_V_per_m2": -18.6, "asymmetry": 0.0}, "Te4": {"Vzz_1e21_V_per_m2": -27.0, "asymmetry": 0.39}}}, "structure": {"cell": {"a": 7.488, "c": 21.419}, "sites": [["Zn", "9b", 0.0026, 0.3141, 0], ["In", "3a", 0, 0, 0.1635], ["In", "3a", 0, 0, 0.4965], ["Te", "3a", 0, 0, 0.2959], ["Te", "3a", 0, 0, 0.6279], ["Te", "3a", 0, 0, 0.949], ["Te", "9b", 0.0006, 0.296, 0.7892]], "relaxed_in": "r²SCAN+rVV10", "starting_structure": "a calculated one, made by putting other elements into a structure from the Materials Project or the Crystallography Open Database and relaxing it with the learned potential PET-OMat"}, "ground_state": {"method": "r²SCAN+rVV10", "program": "dft", "energy_above_hull_meV_per_atom": 19, "magnetic_order": "none"}, "notes_on_the_results": {"notes": ["By Löwdin's projections, In1's p orbital along the axis of Vzz holds 0.58 electrons, and the two across it 0.59 each on average; In2's p orbital along the axis of Vzz holds 0.59 electrons, and the two across it 0.58 each on average. These counts move charge from anions to cations, so they compare only between sites with like neighbours, and to about 0.03 electron. In our tests an imbalance of under 0.2 electron followed the gradient poorly."]}, "run_times": {"this_property": ["r²SCAN+rVV10 single point with electric field gradients (11 atoms, 5×5×5 k-mesh): 42 s on 4 vCPUs (AMD EPYC).", "r²SCAN+rVV10 single point (11 atoms, 5×5×5 k-mesh): 55 s on 4 vCPUs (AMD EPYC).", "Together these used 6.5 vCPU-minutes."]}}